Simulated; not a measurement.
{"formula": "Cu2GeSe3", "space_group": "Cc", "property": "lattice thermal conductivity", "of": {"temperature_K": 300}, "method": {"name": "the phonons' Boltzmann equation with three-phonon, four-phonon and isotope scattering but none by electrons, and wave-like tunnelling between branches, on forces from r²SCAN", "program": "The DFT code, phono3py 4.13 and FourPhonon 1.3, with our own scripts for the force constants", "known_error": "In our test of r²SCAN near 300 K on 44 crystals that are bonded in three dimensions, it lay typically 13% above single crystals' measured values and 50% above polycrystals', and one in ten was off by a factor of 2. None of those was a metal or a magnet, or held hydrogen."}, "notes": ["The conductivity is a mean over directions, for the perfect lattice as it is at 0 K, whether or not that survives to this temperature.", "The force constants were fitted to the forces in 142 randomly displaced supercells, without the long-range forces of Born charges, which need a gap.", "In r²SCAN the crystal has no gap, or one of under 0.1 eV. Heat that electrons carry, which is most of a good metal's, is left out, and so is their scattering of phonons. In our test, InAs, InSb and black phosphorus, whose calculated gaps are under 0.1 eV, came within 13% of their measured conductivities. Cu, TiC and θ-TaN came within 15% of the lattice's part in published calculations that have that scattering, but W was 4 times as high. Al was about 2 to 3.5 times as high as published even without it. TiN, HfN, TaC and NbC, which were checked for their high values, were 4 to 9 times as high as published lattice parts.", "The strongest bonds set the cubic forces' share, which says little of a loosely held atom.", "The carriers' medians are weighted by the heat that each mode carries, and that of the free path needn't be the product of the other two. These medians follow whichever modes still carry the heat, so more scattering can raise them.", "Branches are counted from the lowest at each wavevector.", "The phonons' mesh has 810 wavevectors, and a listed mode's share of the heat is that of all its equivalent wavevectors together. The modes nearest Γ also stand for the longer waves that the mesh misses, so their shares, and those of the lowest frequencies, depend on the mesh.", "Tunnelling between branches is in the conductivity, and is left out of the shares of the heat and of the medians.", "The grains' walls are taken to scatter every phonon. The values by axis within one grain have the bulk crystal's tunnelling.", "This cell is nearly made up of copies of a smaller one, whose branches it folds together, so tunnelling's share isn't settled. In our test, on structures that a learned potential relaxed and with its forces, practically pure MgO, Si and AlN in cells of 16 to 64 atoms got 11 to 25% less conductivity than in their own cells, and up to 22% of it counted as tunnelling, against under 1%.", "An element's sites are numbered in the order in which the structure lists them.", "The heat capacity and the diffusivity too are the vibrations' alone.", "The supercells' electrons are smeared by 0.2 eV, which weakens any anomaly that comes from the Fermi surface.", "Wavevectors q are in the reciprocal axes of the conventional cell.", "The remaining notes are on the crystal's structure and ground state.", "r²SCAN puts Cu's and Ag's filled d levels too high, so such a compound's gap is typically 0.6 to 1.1 eV too narrow, and can close."], "values": {"conductivity_W_per_m_K": 4.5, "conductivity_by_axis_W_per_m_K": {"a": 4.7, "b": 4.4, "c": 4.5}, "principal_conductivities_W_per_m_K": [4.4, 4.4, 4.8], "isotopically_pure_conductivity_W_per_m_K": 4.5, "conductivity_in_100_nm_grains_W_per_m_K": 2.1, "conductivity_by_axis_within_one_100_nm_grain_W_per_m_K": {"a": 2.2, "b": 2.0, "c": 2.1}, "frequency_below_which_heat_is_carried_in_100_nm_grains_cm-1": {"50%": 41, "90%": 97}, "percent_of_heat_by_the_lowest_three_branches_in_100_nm_grains": 70, "lattice_thermal_diffusivity_mm2_per_s": 2.5, "isochoric_heat_capacity_MJ_per_m3_K": 1.83, "heat_carriers": {"median_free_path_nm": 160, "median_speed_km_per_s": 2.2, "median_lifetime_ps": 52, "percent_of_heat_capacity_that_carries_half_the_heat": 0.3}, "frequency_below_which_heat_is_carried_cm-1": {"50%": 28, "90%": 69}, "percent_of_heat_by_frequency_cm-1": {"0 to 20": 25, "20 to 30": 26, "30 to 40": 21, "40 to 50": 11, "50 to 60": 5, "60 to 70": 2, "70 to 80": 2, "80 to 90": 2, "90 to 100": 2, "over 100": 4}, "percent_of_heat_by_branch": {"1": 35, "2": 28, "3": 23, "4": 1, "5": 1, "6": 1, "7 to 36": 11}, "modes_that_carry_the_most_heat": [{"branch": 3, "at": "q = (0, 1/5, 0)", "equivalent_wavevectors": 2, "frequency_cm-1": 26, "speed_km_per_s": 4.5, "lifetime_ps": 94, "percent_of_heat": 3.1}, {"branch": 3, "at": "q = (0, 0, 1/9)", "equivalent_wavevectors": 2, "frequency_cm-1": 26, "speed_km_per_s": 4.4, "lifetime_ps": 93, "percent_of_heat": 3.0}, {"branch": 3, "at": "q = (1/9, 0, −1/9)", "equivalent_wavevectors": 2, "frequency_cm-1": 27, "speed_km_per_s": 4.0, "lifetime_ps": 110, "percent_of_heat": 2.9}, {"branch": 3, "at": "q = (0, 1/5, 1/9)", "equivalent_wavevectors": 4, "frequency_cm-1": 34, "speed_km_per_s": 4.2, "lifetime_ps": 57, "percent_of_heat": 2.9}, {"branch": 1, "at": "q = (0, 1/5, 1/9)", "equivalent_wavevectors": 4, "frequency_cm-1": 17, "speed_km_per_s": 2.5, "lifetime_ps": 140, "percent_of_heat": 2.5}, {"branch": 2, "at": "q = (1/9, 0, 0)", "equivalent_wavevectors": 2, "frequency_cm-1": 12, "speed_km_per_s": 2.2, "lifetime_ps": 310, "percent_of_heat": 2.4}, {"branch": 3, "at": "q = (1/9, 1/5, 0)", "equivalent_wavevectors": 4, "frequency_cm-1": 35, "speed_km_per_s": 4.2, "lifetime_ps": 47, "percent_of_heat": 2.4}, {"branch": 3, "at": "q = (1/9, 0, 0)", "equivalent_wavevectors": 2, "frequency_cm-1": 27, "speed_km_per_s": 4.6, "lifetime_ps": 69, "percent_of_heat": 2.4}], "heat_capacity_weighted_anharmonic_linewidth_percent_of_frequency": 3.1, "cubic_forces_at_classical_thermal_displacements_percent_of_harmonic": 23, "four_phonon_percent_of_heat_carrying_phonons_scattering": 12, "tunnelling_percent_of_conductivity": null}, "measured": ["Measured on Cu2GeSe3 (Imm2): thermal conductivity 2.4 W/(m K) (polycrystal, 298 K).", "Measured on Cu2GeSe3 (tetragonal): thermal conductivity 2.4 W/(m K) (300 K, with excess Ge).", "Measured on Cu2GeSe3 (low-temperature modification): thermal conductivity 2.4 W/(m K) (sample with excess chalcogen).", "Measured on Cu2GeSe3 (Imm2): thermal conductivity 1.9 W/(m K) (polycrystal, 295 K, PPMS thermal transport)."], "structure": {"cell": {"a": 6.784, "b": 11.822, "c": 6.826, "beta": 109.16}, "sites": [["Cu", "4a", 0, 0.0842, 0], ["Cu", "4a", 0.0117, 0.2521, 0.5025], ["Ge", "4a", 0.0228, 0.4129, 0.0196], ["Se", "4a", 0.3798, 0.0847, 0.1314], ["Se", "4a", 0.3851, 0.2498, 0.6321], ["Se", "4a", 0.3931, 0.4151, 0.1281]], "relaxed_in": "r²SCAN", "starting_structure": "a measured one from the Crystallography Open Database"}, "ground_state": {"method": "r²SCAN", "program": "dft", "energy_above_hull_meV_per_atom": 12, "magnetic_order": "none"}, "notes_on_the_results": {"notes": ["The direction of the lowest principal value lies 19° from the normal to a and b.", "The conductivity would be 14% higher without four-phonon scattering, and unchanged in the relaxation-time approximation.", "Our own correction for the longest sound waves, which phono3py's mesh samples poorly, gives 18% of the conductivity.", "Tunnelling isn't calculated again for the mean values without four-phonon scattering, with one isotope of each element and in grains, but is held at 0.16 W/(m K).", "By the fitted force constants, the lowest optical mode at Γ is 52 cm⁻¹, moving the atoms mostly along a, with 46% of its kinetic energy on Se (18% on Se2 and 15% on Se1), 44% on Cu (24% on Cu2 and 20% on Cu1) and 10% on Ge; and the lowest mode of the waves that double the cell, at q = (0, 0, 1/2), is 39 cm⁻¹, with 50% of its kinetic energy on Se (18% on Se1 and 16% on Se3), 37% on Cu (20% on Cu2 and 18% on Cu1) and 13% on Ge. Under 40 cm⁻¹ the fit can be off by tens of cm⁻¹, and can hide a weak instability.", "A separate calculation of its harmonic spectrum, by frozen waves, found no imaginary mode at its own wavevectors."]}, "run_times": {"this_property": ["Drawing of randomly displaced supercells: 1 s on 4 vCPUs (AMD EPYC).", "r²SCAN single point, 146 runs: from 26 s (36 atoms, 3×3×3 k-mesh) to 4.7 min (60 atoms, 24 k-points) on 16 vCPUs, summing to 2.8 h.", "phono3py and FourPhonon, phonon Boltzmann transport with three-phonon scattering and randomly sampled four-phonon processes, after a fit of force constants to given forces (12 atoms, 810 three-phonon q-points): 7.6 min on 16 vCPUs (AMD EPYC).", "Together these used 46 vCPU-hours."]}}